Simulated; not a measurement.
{"film": "amorphous In–Ga–Zn oxide (In:Ga:Zn = 3:1:2)", "defect": "an oxygen vacancy", "method": "Plane-wave PAW DFT in VASP 6.6.1, with the potentials In_d, Ga_d_GW, Zn, O and H, at 450 eV, in a periodic amorphous cell of about 72 metal atoms, made self-consistent at the one k-point (¼, ¼, ¼). Each run begins with a rough one in PBEsol, which in a charged cell gives a BRMIX warning, as it starts from neutral atoms. Every run is a single point at a structure that r²SCAN relaxed in our DFT code, in a cell that a learned potential had quenched. A defect's structure is a minimum from a search about one site. It needn't be the lowest there, nor its charge the stable one. The cell has one defect for about 100 O, and a uniform background cancels any charge. Its O are matched to the perfect film's by the least movement, which also names any vacant site, and a distance from the defect is from the nearest of that site and its H. r²SCAN and LAK are meta-GGAs, and HSE06 is a screened hybrid. A shift is a core electron's binding energy, as XPS sees it, less its element's mean in the perfect cell. An initial-state shift has no hole, and is that of the depth of r²SCAN's 1s level, for the metals too. A shift with the hole comes from the cost in total energy of taking an electron from one atom's O 1s, In 3d, Ga 2p or Zn 2p shell and out of the cell, while the valence electrons relax, without spin, and the atoms and the other core electrons are held. That cost less the 1s level's depth is set against its mean over eight O, or two atoms of that metal, drawn at random from the perfect cell, and the difference is added to the initial-state shift. A defect's cell is aligned with the perfect one on the levels of the half of the atoms that lie furthest from the defect. The atoms described are any hydroxyl's O, the nearest metal to any H on metal and, where electrons are trapped, the nearby metal or pair of metals whose spheres gain most s electrons in r²SCAN. Beside an H, those must also match the metals that hold the electrons in our DFT code. If that leaves no O or no metal, the most changed one is added, which is that within 4 Å whose 1s level the defect moves most, up or down. In, Ga and Zn count as bonded to O within 2.65, 2.35 and 2.5 Å, and to H within 2.45, 2.2 and 2.25, and H to O within 1.3.", "film's_making": "The film is modelled by 7 cubic, periodic and stoichiometric cells of 168 atoms, with no surface and no hydrogen of their own. A learned potential cooled each from a melt, at 10 K/ps from 1,900 to 700 K, at no pressure. 1 more of this film's cells was dropped for beginning to crystallise. r²SCAN relaxed the cells to zero pressure, though a cube keeps a shear stress of about 1 GPa, and aged them: it put a vacancy (neutral, and +2) or a proton at each O, or a hydride beside each metal atom, relaxed, undid that and relaxed again, and kept any form that was over 0.04 eV lower with no O–O or metal–metal bond. A wider search can still find lower ones. A sputtered or ALD film isn't made so, and its structure may differ.", "known_errors": "An initial-state shift can have the wrong sign beside a defect: in our first 450 or so defects, r²SCAN's hole added 0.4 to 1.0 eV at a hydroxyl, and took 0.3 to 1.0 eV from a metal with trapped electrons, 0.2 ± 0.1 from a hydride's metal and 0.1 ± 0.2 from an O beside a vacancy. Beside a charged defect that was alone, with no free carriers, the shifts would be roughly 0.2 eV higher for each positive charge and lower for each negative one, which can be 100% of them, and that isn't added. The few drawn atoms leave the zero of the shifts with a hole unsure by about 0.04 eV, or 8% of a shift of 0.5 eV. In five defects' cells, a cutoff of 600 eV or four k-points moved r²SCAN's shifts by at most 0.01 eV, or 2% of their mean size. Between gases, such shifts were within about 5% of those of PySCF with all electrons, though each metal had only two or three gases. No larger cell was tried, and no second code has repeated a film.", "lab_check": "Against hydroxyls' measured O 1s shifts in eight crystalline hydroxides and oxyhydroxides, r²SCAN's were 14% (0.16 eV) off on average, mostly too small, which passes our bar of 25%. LAK's and HSE06's were 12% off. In amorphous InGaZnO₄, ZnGa₂O₄ and ZnAl₂O₄, seven separations of O 1s from a metal's line, less the same in that metal's own oxide, were 92% (0.23 eV) off in r²SCAN, which misses that bar, though the sources themselves scatter by 0.1 to 0.3 eV. The shifts of metal–metal bonds in GaSe and InSe had the right sign and were 33% too small, but are too few for a test. No shift at a vacancy or a hydride was checked.", "series": "XPS shifts: oxygen vacancies in amorphous In–Ga–Zn oxide (In:Ga:Zn = 3:1:2)", "cell": {"name": "cell 5, site 165", "atoms_with_no_defect": "In36 Ga12 Zn24 O96", "side_Å": 13.01, "film's_density_g/cm³": 6.19}, "charge": "0", "metals_about_the_vacant_site_in_the_perfect_film": "InGaZn2", "atoms_within_4_Å_of_the_defect_or_described_below,_by_their_numbers_in_this_cell,_xyz_in_Å": "the vacant site: 0.00 0.00 0.00; In 5: 0.06 -1.31 -0.60; Zn 48: 1.67 0.71 0.33; Zn 64: -0.20 2.11 -1.49; O 139: -0.98 -1.47 2.21; O 121: 0.32 0.62 -2.76; O 147: -1.71 -1.46 -1.89; O 112: -0.95 1.67 2.25; O 100: 1.53 2.46 -0.64; Ga 44: -1.93 0.12 2.31; O 105: -1.93 2.34 -0.49; O 78: 0.11 -3.28 0.40; O 117: 1.90 1.67 2.15; O 164: 1.48 -2.28 -1.97; O 136: -3.17 -0.49 1.06; O 102: 3.43 0.12 -0.23; Ga 43: -3.24 -1.38 -0.63; In 23: 3.10 -1.77 -0.85; Ga 37: -1.82 3.10 1.23; Zn 56: 0.48 1.48 3.56; In 29: -1.35 -0.29 -3.71", "about_this_form": ["In r²SCAN this form's highest filled level lies 0.3 to 0.7 eV under the conduction edge. "], "atoms": [{"line": "O 1s of atom 112", "is": "the most changed O within 4 Å", "neighbours_(and_how_many_O_each_metal_has)": "Ga at 1.84 Å (4 O), Zn at 1.95 Å (4 O), Ga at 1.96 Å (5 O)", "from_the_defect_Å": 2.96, "in_the_perfect_film": "Ga at 1.87 Å (4 O), Zn at 1.99 Å (4 O), Zn at 2.14 Å (4 O), Ga at 2.14 Å (5 O)", "moved_from_there_Å": 0.09, "initial-state_shift_in_r²SCAN_eV": 0.12, "of_which_the_change_from_the_perfect_film_eV": -0.48, "shift_with_the_hole_eV": {"r²SCAN": 0.25, "LAK": 0.26, "HSE06": 0.25}}, {"line": "In 3d of atom 5", "is": "a metal with a share of the trapped electrons", "neighbours": "O at 2.19, 2.20 and 2.21 Å; nearest metal Zn at 2.75 Å", "from_the_defect_Å": 1.45, "in_the_perfect_film": "O at 2.06, 2.10, 2.12, 2.12 and 2.37 Å; nearest metal Zn at 3.04 Å", "moved_from_there_Å": 0.73, "s_electrons_gained_in_r²SCAN": 0.19, "initial-state_shift_in_r²SCAN_eV": 0.32, "of_which_the_change_from_the_perfect_film_eV": -0.07, "shift_with_the_hole_eV": {"r²SCAN": -0.22, "LAK": -0.2, "HSE06": -0.27}}], "other_atoms_within_4_Å": {"columns": "the atom (and its neighbours), its distance from the defect in Å, its initial-state shift in r²SCAN, and the change in that from the perfect film, in eV", "rows": ["Zn 48 (3 O, was 4 O) 1.84 0.50 0.56", "Zn 64 (4 O, was 5 O) 2.59 -0.02 0.11", "O 139 (In2Ga) 2.83 -0.35 0.03", "O 121 (In2Zn) 2.85 0.18 0.14", "O 147 (In2GaZn) 2.93 0.25 0.01", "O 100 (GaZn3) 2.97 -0.10 0.12", "Ga 44 (4 O) 3.02 0.03 -0.04", "O 105 (GaZn2, was InGaZn2) 3.08 -0.48 -0.26", "O 78 (In2Zn2) 3.30 -0.17 -0.03", "O 117 (GaZn3) 3.32 0.62 -0.09", "O 164 (In2Ga) 3.36 -0.04 -0.47", "O 136 (In2Ga2) 3.38 0.01 -0.18", "O 102 (InZn2) 3.43 -0.35 -0.18", "Ga 43 (5 O) 3.58 -0.19 -0.11", "In 23 (4 O) 3.67 -0.06 -0.14", "Ga 37 (5 O) 3.80 -0.05 -0.24", "Zn 56 (4 O) 3.88 0.13 -0.14", "In 29 (6 O, was 5 O) 3.96 0.45 0.21"]}, "initial-state_shifts_in_r²SCAN_of_the_cell's_95_O": {"mean_change_from_the_perfect_film_of_the_11_within_4_Å_eV": -0.13, "greatest_eV": {"here": 0.79, "at_the_same_sites_in_the_perfect_film": 0.76}, "number_over_+0.8_eV": {"here": 0, "at_the_same_sites_in_the_perfect_film": 0}}, "mean_seconds_for_one_hole_on_16_vCPUs,_with_the_last_two_starting_from_r²SCAN's_orbitals": {"the start in PBEsol": 262, "r²SCAN": 412, "LAK": 618, "HSE06": 3060}, "run_times": ["r²SCAN ground state, with core levels and field gradients, in VASP, 2 runs (167 to 168 atoms): 627 to 715 s each on 16 vCPUs (AMD EPYC).", "single points with a core hole in r²SCAN, then LAK, then HSE06, in VASP, 2 runs (167 atoms): 3,396 to 5,310 s each on 16 vCPUs (AMD EPYC).", "LAK ground state, with core levels and field gradients, in VASP (167 atoms): 951 s on 16 vCPUs (AMD EPYC).", "HSE06 ground state, with core levels and field gradients, in VASP (167 atoms): 3,649 s on 16 vCPUs (AMD EPYC)."]}